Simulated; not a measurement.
{"formula": "La2Se3", "space_group": "Pnma", "property": "lattice thermal conductivity", "of": {"temperature_K": 300}, "method": {"name": "the phonons' Boltzmann equation with three-phonon, four-phonon and isotope scattering, and wave-like tunnelling between branches, on forces from r²SCAN+rVV10", "program": "The DFT code, phono3py 4.13 and FourPhonon 1.3, with our own scripts for the force constants", "known_error": "In our test of r²SCAN near 300 K on 44 crystals that are bonded in three dimensions, it lay typically 13% above single crystals' measured values and 50% above polycrystals', and one in ten was off by a factor of 2."}, "notes": ["The conductivity is a mean over directions, for the perfect lattice as it is at 0 K, whether or not that survives to this temperature.", "The force constants were fitted to the forces in 70 randomly displaced supercells, with Born charges found by perturbation theory with r²SCAN.", "The strongest bonds set the cubic forces' share, which says little of a loosely held atom.", "The carriers' medians are weighted by the heat that each mode carries, and that of the free path needn't be the product of the other two. These medians follow whichever modes still carry the heat, so more scattering can raise them.", "Branches are counted from the lowest at each wavevector.", "The phonons' mesh has 325 wavevectors, and a listed mode's share of the heat is that of all its equivalent wavevectors together. The modes nearest Γ also stand for the longer waves that the mesh misses, so their shares, and those of the lowest frequencies, depend on the mesh.", "Tunnelling between branches is in the conductivity, and is left out of the shares of the heat and of the medians.", "An element's sites are numbered in the order in which the structure lists them.", "Wavevectors q are in the reciprocal axes of the conventional cell."], "caution": "The crystal's structure or ground state is in some doubt; see the notes after the results.", "values": {"conductivity_W_per_m_K": 2.4, "conductivity_by_axis_W_per_m_K": {"a": 2.1, "b": 3.1, "c": 2.0}, "isotopically_pure_conductivity_W_per_m_K": 2.5, "conductivity_in_100_nm_grains_W_per_m_K": 1.9, "conductivity_by_axis_within_one_100_nm_grain_W_per_m_K": {"a": 1.7, "b": 2.5, "c": 1.6}, "frequency_below_which_heat_is_carried_in_100_nm_grains_cm-1": {"50%": 60, "90%": 127}, "percent_of_heat_by_the_lowest_three_branches_in_100_nm_grains": 38, "lattice_thermal_diffusivity_mm2_per_s": 1.7, "isochoric_heat_capacity_MJ_per_m3_K": 1.43, "heat_carriers": {"median_free_path_nm": 15, "median_speed_km_per_s": 1.9, "median_lifetime_ps": 8.0, "percent_of_heat_capacity_that_carries_half_the_heat": 2.2}, "frequency_below_which_heat_is_carried_cm-1": {"50%": 53, "90%": 118}, "percent_of_heat_by_frequency_cm-1": {"0 to 20": 9, "20 to 40": 28, "40 to 60": 21, "60 to 80": 16, "80 to 100": 10, "100 to 120": 6, "120 to 140": 4, "140 to 160": 3, "over 160": 3}, "percent_of_heat_by_branch": {"1": 17, "2": 14, "3": 17, "4": 4, "5": 5, "6": 4, "7 to 60": 39}, "modes_that_carry_the_most_heat": [{"branch": 3, "at": "q = (0, 1/13, 0)", "equivalent_wavevectors": 2, "frequency_cm-1": 26, "speed_km_per_s": 4.3, "lifetime_ps": 43, "percent_of_heat": 3.0}, {"branch": 3, "at": "q = (0, 0, 1/5)", "equivalent_wavevectors": 2, "frequency_cm-1": 22, "speed_km_per_s": 3.7, "lifetime_ps": 42, "percent_of_heat": 2.2}, {"branch": 3, "at": "q = (1/5, 1/13, 0)", "equivalent_wavevectors": 4, "frequency_cm-1": 35, "speed_km_per_s": 4.1, "lifetime_ps": 19, "percent_of_heat": 2.1}, {"branch": 3, "at": "q = (1/5, 0, 0)", "equivalent_wavevectors": 2, "frequency_cm-1": 25, "speed_km_per_s": 4.3, "lifetime_ps": 28, "percent_of_heat": 1.9}, {"branch": 1, "at": "q = (0, 1/13, 1/5)", "equivalent_wavevectors": 4, "frequency_cm-1": 18, "speed_km_per_s": 2.0, "lifetime_ps": 60, "percent_of_heat": 1.6}, {"branch": 3, "at": "q = (0, 1/13, 1/5)", "equivalent_wavevectors": 4, "frequency_cm-1": 36, "speed_km_per_s": 4.1, "lifetime_ps": 13, "percent_of_heat": 1.5}, {"branch": 3, "at": "q = (1/5, 0, 1/5)", "equivalent_wavevectors": 4, "frequency_cm-1": 35, "speed_km_per_s": 3.9, "lifetime_ps": 15, "percent_of_heat": 1.4}, {"branch": 1, "at": "q = (1/5, 1/13, 1/5)", "equivalent_wavevectors": 8, "frequency_cm-1": 21, "speed_km_per_s": 2.1, "lifetime_ps": 26, "percent_of_heat": 1.4}], "heat_capacity_weighted_anharmonic_linewidth_percent_of_frequency": 1.1, "cubic_forces_at_classical_thermal_displacements_percent_of_harmonic": 17, "four_phonon_percent_of_heat_carrying_phonons_scattering": 7, "tunnelling_percent_of_conductivity": 8}, "structure": {"cell": {"a": 11.632, "b": 4.265, "c": 11.305}, "sites": [["La", "4c", 0.0091, 0.25, 0.1862], ["La", "4c", 0.1917, 0.25, 0.5059], ["Se", "4c", 0.1213, 0.25, 0.9439], ["Se", "4c", 0.2709, 0.25, 0.2016], ["Se", "4c", 0.4526, 0.25, 0.8738]], "relaxed_in": "r²SCAN+rVV10", "starting_structure": "a calculated one from the Alexandria database"}, "ground_state": {"method": "r²SCAN+rVV10", "program": "dft", "energy_above_hull_meV_per_atom": 0, "magnetic_order": "none"}, "notes_on_the_results": {"notes": ["The conductivity would be 8% higher without four-phonon scattering, and unchanged in the relaxation-time approximation.", "Our own correction for the longest sound waves, which phono3py's mesh samples poorly, gives 10% of the conductivity.", "The grains' walls are taken to scatter every phonon. The conductivity in grains includes 0.21 W/(m K) of tunnelling, which was calculated again with the walls' scattering added to the modes' widths. The values by axis within one grain include tunnelling.", "Tunnelling isn't calculated again for the mean values without four-phonon scattering and with one isotope of each element, but is held at 0.20 W/(m K).", "By the fitted force constants, the lowest optical mode at Γ is 48 cm⁻¹, with 68% of its kinetic energy on La (52% on La2 and 15% on La1) and 32% on Se (19% on Se2); and the lowest mode of the waves that double the cell, at q = (1/2, 0, 0), is 32 cm⁻¹, moving the atoms mostly along b, with 55% of its kinetic energy on La (31% on La1 and 25% on La2) and 45% on Se (16% on Se1 and 15% on Se2). Under 40 cm⁻¹ the fit can be off by tens of cm⁻¹, and can hide a weak instability. A mode can be low because its atoms are heavy, so these shares needn't show which atom is held most loosely.", "A separate calculation of its harmonic spectrum, by frozen waves, found no imaginary mode at its own wavevectors.", "The remaining notes are on the crystal's structure and ground state.", "Learned potentials relaxed some other structures of this formula and put them higher, and DFT didn't calculate them, so one may still be lower.", "At its size, the gap in r²SCAN+rVV10 is typically 20 to 40% too narrow, by our tests, and can be under half the real one."]}, "run_times": {"this_property": ["Drawing of randomly displaced supercells: 2 s on 4 vCPUs (AMD EPYC).", "r²SCAN+rVV10 single point, 74 runs: from 12 s (60 atoms, 4 k-points) to 1.8 min (100 atoms, 4 k-points) on 16 vCPUs, summing to 53 min.", "r²SCAN DFPT permittivity and Born charges with their ground state (20 atoms, 40 k-points, further k-points of its own for the field's response): 66 s on 16 vCPUs (AMD EPYC).", "phono3py and FourPhonon, phonon Boltzmann transport with three-phonon scattering and randomly sampled four-phonon processes, after a fit of force constants to given forces (20 atoms, 325 three-phonon q-points): 2.8 min on 16 vCPUs (AMD EPYC).", "Together these used 15 vCPU-hours."]}}